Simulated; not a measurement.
{"title": "HF breaking the Si–Si back bond of (*Si)₂(*SiF)SiF, on Si(100)-(2×1), with one F on each dimer atom", "sort": "cleavage of a back bond", "process": "chemical etching, by neutral molecules or atoms in a vacuum, with no ions, light or solvent", "equation": "(*Si)₂(*SiF)SiF + HF(g) → (*Si)(*SiF)SiF₂ + *SiH", "notation": "A star marks an atom that is bound to the rest of the solid, a dot a dangling bond, and (g) one molecule or atom in the gas.", "surface": "Si(100)-(2×1), with one F on each dimer atom.", "molecules": ["HF, hydrogen fluoride"], "series": [{"series": "A molecule breaks one of a surface atom's bonds (the proton's relay: none; the surface: Si(100)-(2×1), with one F on each dimer atom; the site: 1; the bond: to *Si (a back bond); the atom's end groups: F; the atom's bonds to the solid: 3)", "what_changes": "the etchant", "here": "HF"}, {"series": "A molecule breaks one of a surface atom's bonds (the etchant: HF; the proton's relay: none; the surface: Si(100)-(2×1), with one F on each dimer atom; the site: 1; the atom's end groups: F; the atom's bonds to the solid: 3; the kind of bond: one to the solid)", "what_changes": "the bond", "here": "to *Si (a back bond)"}, {"series": "A molecule breaks one of a surface atom's bonds (the etchant: HF; the proton's relay: none; the surface: Si(100)-(2×1), with one F on each dimer atom; the site: 1; the bond: to *Si (a back bond); the atom's end groups: F; the atom's bonds to the solid: 3)", "what_changes": "the reacting element", "here": "Si"}, {"series": "A molecule breaks one of a surface atom's bonds (the etchant: HF; the proton's relay: none; the surface: Si(100)-(2×1), with one F on each dimer atom; the site: 1; the atom's end groups: F; the atom's bonds to the solid: 3; the kind of bond: one to the solid)", "what_changes": "the atom's replaced neighbours, and where an atom has unlike bonds the one that breaks", "here": "none, bond to *Si (a back bond)"}, {"series": "A molecule breaks one of a surface atom's bonds (the etchant: HF; the proton's relay: none; the surface: Si(100)-(2×1), with one F on each dimer atom; the site: 1; the bond: to *Si (a back bond); the atom's end groups: F; the atom's bonds to the solid: 3)", "what_changes": "the O atoms in its back bonds", "here": "0"}, {"series": "A molecule breaks one of a surface atom's bonds (the etchant: HF; the proton's relay: none; the surface: Si(100)-(2×1), with one F on each dimer atom; the site: 1; the bond: to *Si (a back bond); the atom's end groups: F; the atom's bonds to the solid: 3)", "what_changes": "the dopant", "here": "none"}, {"series": "A molecule breaks one of a surface atom's bonds (the etchant: HF; the proton's relay: none; the surface: Si(100)-(2×1), with one F on each dimer atom; the site: 1; the bond: to *Si (a back bond); the atom's end groups: F; the atom's bonds to the solid: 3)", "what_changes": "the strain, in %", "here": "0"}, {"series": "A molecule breaks one of a surface atom's bonds (the etchant: HF; the proton's relay: none; the atom's end groups: F; the atom's bonds to the solid: 3; the kind of bond: one to the solid)", "what_changes": "the surface and its site, and where an atom has unlike bonds the one that breaks", "here": "Si(100)-(2×1), with one F on each dimer atom; site 1; (*Si)₂(*SiF)SiF; bond to *Si (a back bond)"}, {"series": "A molecule breaks one of a surface atom's bonds (the etchant: HF; the proton's relay: none; the surface: Si(100)-(2×1), with one F on each dimer atom; the site: 1; the atom's end groups at first: F; the kind of bond: one to the solid; the earlier steps' gas: F₂)", "what_changes": "the number of earlier steps on that atom, and where an atom has unlike bonds the one that breaks", "here": "0, (*Si)₂(*SiF)SiF, bond to *Si (a back bond)"}, {"series": "A molecule breaks one of a surface atom's bonds (the etchant: HX; the proton's relay: none; the surface: Si(100)-(2×1), with one X on each dimer atom; the site: 1; the bond: to *Si (a back bond); the atom's end groups: X; the atom's bonds to the solid: 3)", "what_changes": "the halogen X", "here": "F"}], "method": {"slab": "The slab was cut from the bulk crystal, with 7 atomic layers and an H-capped back. The lowest 2 layers and their H are held. For this record DFT relaxed all but the 32 held atoms of the slab's 80 (Si₅₆H₁₆F₈), in a periodic cell of 10.87 by 10.87 Å at 90° (1.18 nm²) that is 25 Å high.", "dft": "Plane-wave PAW DFT, with a cutoff of 570 eV (around which the plane waves fade out), a 2×2 mesh of k-points shifted from Γ by 0.5 and 0.5 of a step, Gaussian smearing of 0.01 eV and a dipole correction. Each gas is one molecule in a box, at the same cutoff. Structures were converged on r²SCAN+rVV10's own forces, to 0.03 eV/Å unless a doubt says otherwise, by our optimiser, in which a learned potential only chooses the next point. Each energy is then a single point with a search for lower electronic states, magnetic ones included. The values in HSE06-D3(BJ), rev-vdW-DF2, RPBE and ωB97M-V are such single points on r²SCAN+rVV10's structures, and not those methods' own minima or saddles. RPBE has no dispersion term, so can put a state that dispersion binds, as it does a large adsorbed molecule, far too high.", "search": "Paths were searched with the potential PET-MAD (PET-MAD-S 1.6, learned from r²SCAN without spin), with D3(BJ) added. From 2 choices of reacting atoms it relaxed 98 poses with the bonds half made, tried to climb from 4 of them to saddles, and drove the bonds from 10 other starts, and found 14 paths, repeats included. 4 of the lowest paths were then tried in DFT. The record gives one that runs downhill from the gas if there is one, and otherwise the lowest, preferring those without side reactions. Each saddle has a negative curvature in DFT, and was followed down on both sides. A lower path, or another reaction altogether, may exist. Any barrier between the gas and the path's start wasn't searched for in DFT. Beside those counts, a second search from 23 new starts, with another learned potential, offered DFT two further paths. The lowest product was also sought by a second search, from new starts.", "clusters": "A value “on a cluster” is the slab's in ωB97M-V, plus the named method's less ωB97M-V's on H16F2Si9, which is cut from each structure around the reacting atoms, with H on its 15 cut bonds. A gas is its own cluster. Those runs are the DFT code's, all-electron and scalar-relativistic, with the functionals in x2c-TZVPPall with added diffuse functions, and with no counterpoise correction. CCSD(T) is on restricted Hartree–Fock orbitals, with a frozen core and frozen natural orbitals, in x2c-TZVPPall, and MP2 adds the step to x2c-QZVPPall with diffuse functions, without extrapolating. Whatever the cluster leaves out, such as most of a molecule's binding by dispersion, stays the hybrid's. As a test of the cut, the change from r²SCAN+rVV10 to ωB97M-V in the barrier differs by 0.02 eV between cluster and slab, or 1% of that value.", "zero_point_terms": "They are harmonic, from the vibrations of 10 atoms at and around the reacting bonds, with all the others held.", "warnings": "The optimiser's points go through the program's interface for dynamics, which can warn of a trajectory's energy whenever the search jumps to an unrelated structure. A real change of electronic state at a given structure shows against its single point, and is then listed as a doubt."}, "known_errors": ["Where 17 saddles from the same search were set against experiments, mostly for small molecules on silicon and metals, r²SCAN+rVV10's energy from the gas was off by 0.38 eV on average (70% of their mean size), and too low in 16. Against seven measured activation energies of eliminations from silanes, halodisilanes and germanes in the gas, r²SCAN+rVV10 with zero-point terms was off by 0.18 eV on average (8%), and missed our mark on the changes between like reactions (0.28 eV off, or about 100% of their mean size). On those molecules ωB97M-V (7%) and CCSD(T) (5%) met our marks. The highest step of one atom's removal didn't predict the measured activation energies of eight whole etches of Si and SiO₂, and missed our mark. Three of those, all by halogens or their atoms, had a stage for which no path to a stable product was found, and the other five were off by 0.8 eV on average (about 80%).", "In a random 44 steps with a whole barrier, a harder search from another seed moved that by a mean 0.04 eV (3%), and lowered no highest saddle by over 0.05 eV, but in two it found only a barrier 0.3 or 0.5 eV (5 or 48%) higher. Of eight with a partial or stray path, it lowered one by 1.05 eV (75% of those barriers' mean). Of 11 with no barrier, it gave a saddle in one. ", "Energies are electronic ones, extrapolated to no smearing, with no zero-point, thermal or entropy terms and no spin–orbit coupling. They hold for this slab and coverage, and the slab's size wasn't varied for this case."], "reacting_bonds": {"mechanism_searched": "The reacting Si atom gains F, and the Si atom from which it parts gains H.", "site_and_mechanism": "directly", "bonds_to_form": ["Si49–F81", "Si48–H82"], "bonds_to_break": ["F81–H82", "Si49–Si48"]}, "outcome": "One saddle was found on the path.", "values": [{"quantity": "barrier", "definition": "The energy of the saddle less that of the path's start.", "eV": {"r²SCAN+rVV10": 1.54, "CCSD(T) on a cluster": 1.85, "HSE06-D3(BJ)": 1.66, "rev-vdW-DF2": 1.48, "RPBE": 1.54, "ωB97M-V": 1.73}, "agreement": "The slab's 4 methods with dispersion span 0.25 eV, or 16% of r²SCAN+rVV10's value.", "zero_point_term_to_add_eV": {"r²SCAN+rVV10": -0.09}}, {"quantity": "saddle's energy from the gas", "definition": "The energy of the saddle less that of the reactants apart. It's negative where the saddle lies below the gas's level.", "eV": {"r²SCAN+rVV10": 1.12, "CCSD(T) on a cluster": 1.48, "HSE06-D3(BJ)": 1.34, "rev-vdW-DF2": 1.15, "RPBE": 1.53, "ωB97M-V": 1.32}, "agreement": "The slab's 4 methods with dispersion agree on the sign, and span 0.22 eV, or 20% of r²SCAN+rVV10's value. RPBE, without dispersion, has the same sign as r²SCAN+rVV10.", "zero_point_term_to_add_eV": {"r²SCAN+rVV10": -0.04}}, {"quantity": "reverse barrier", "definition": "The energy of the saddle less that of the path's end.", "eV": {"r²SCAN+rVV10": 1.94, "CCSD(T) on a cluster": 2.21, "HSE06-D3(BJ)": 1.9, "rev-vdW-DF2": 1.82, "RPBE": 1.77, "ωB97M-V": 2.15}, "agreement": "The slab's 4 methods with dispersion span 0.33 eV, or 17% of r²SCAN+rVV10's value.", "zero_point_term_to_add_eV": {"r²SCAN+rVV10": -0.06}}, {"quantity": "adsorption energy", "definition": "The energy of the path's start less that of the reactants apart. It's negative where the gas binds, before it reacts. Only places near the reacting sites were searched.", "eV": {"r²SCAN+rVV10": -0.42, "CCSD(T) on a cluster": -0.37, "HSE06-D3(BJ)": -0.32, "rev-vdW-DF2": -0.34, "RPBE": -0.01, "ωB97M-V": -0.41}, "agreement": "The slab's 4 methods with dispersion agree on the sign, and span 0.10 eV, or 24% of r²SCAN+rVV10's value.", "zero_point_term_to_add_eV": {"r²SCAN+rVV10": 0.06}}, {"quantity": "reaction energy", "definition": "The energy of the path's end less that of the reactants apart. It's negative where the step releases energy. The product is the minimum in which this path ends, and may not be the lowest.", "eV": {"r²SCAN+rVV10": -0.83, "CCSD(T) on a cluster": -0.73, "HSE06-D3(BJ)": -0.56, "rev-vdW-DF2": -0.67, "RPBE": -0.23, "ωB97M-V": -0.83}, "agreement": "The slab's 4 methods with dispersion agree on the sign, and span 0.27 eV, or 33% of r²SCAN+rVV10's value. RPBE, without dispersion, has the same sign as r²SCAN+rVV10.", "zero_point_term_to_add_eV": {"r²SCAN+rVV10": 0.02}}], "rate_constants": {"about": "log₁₀ of rates in s⁻¹ over one saddle at one site, by harmonic transition-state theory. Each takes its method's energies, and r²SCAN+rVV10's quantum vibrations of the atoms that the zero-point terms cover, with those under 50 cm⁻¹ raised to that. The spread is that of the methods with dispersion. It isn't the whole error, since tunnelling, other paths, anharmonic motion and the other atoms' entropy are left out. None is given where a barrier is too low for the theory, or from a molecule that the method binds by under 3kT. They haven't been checked against measurements, and aren't rates of growth or etching.", "tables": [{"of": "From the gas over the saddle. It's for a free site and an ideal gas at 1 Torr, and holds while adsorbed molecules mostly desorb again. None is given where they would mostly fill the site.", "rates": [{"celsius": 25, "log10_per_second": {"r²SCAN+rVV10": -15.0, "CCSD(T) on a cluster": -21.2, "HSE06-D3(BJ)": -18.8, "rev-vdW-DF2": -15.5, "RPBE": -22.1, "ωB97M-V": -18.4}, "spread_in_decades": 6.2}, {"celsius": 250, "log10_per_second": {"r²SCAN+rVV10": -7.3, "CCSD(T) on a cluster": -10.8, "HSE06-D3(BJ)": -9.4, "rev-vdW-DF2": -7.6, "RPBE": -11.3, "ωB97M-V": -9.2}, "spread_in_decades": 3.5}, {"celsius": 600, "log10_per_second": {"r²SCAN+rVV10": -3.1, "CCSD(T) on a cluster": -5.2, "HSE06-D3(BJ)": -4.4, "rev-vdW-DF2": -3.3, "RPBE": -5.5, "ωB97M-V": -4.2}, "spread_in_decades": 2.1}]}, {"of": "From the path's start over the saddle. The molecule can desorb instead, so this doesn't rank gases by how readily they react.", "rates": [{"celsius": 25, "log10_per_second": {"r²SCAN+rVV10": -12.1, "CCSD(T) on a cluster": -17.3, "HSE06-D3(BJ)": -14.1, "rev-vdW-DF2": -11.2, "RPBE": null, "ωB97M-V": -15.3}, "spread_in_decades": 6.1}, {"celsius": 250, "log10_per_second": {"r²SCAN+rVV10": -1.7, "CCSD(T) on a cluster": -4.7, "HSE06-D3(BJ)": -2.8, "rev-vdW-DF2": -1.2, "RPBE": null, "ωB97M-V": -3.5}, "spread_in_decades": 3.5}, {"celsius": 600, "log10_per_second": {"r²SCAN+rVV10": 3.8, "CCSD(T) on a cluster": 2.1, "HSE06-D3(BJ)": 3.2, "rev-vdW-DF2": 4.2, "RPBE": null, "ωB97M-V": 2.8}, "spread_in_decades": 2.1}]}, {"of": "Backwards from the path's end over the saddle.", "rates": [{"celsius": 25, "log10_per_second": {"r²SCAN+rVV10": -19.0, "CCSD(T) on a cluster": -23.5, "HSE06-D3(BJ)": -18.2, "rev-vdW-DF2": -16.8, "RPBE": -16.0, "ωB97M-V": -22.4}, "spread_in_decades": 6.7}, {"celsius": 250, "log10_per_second": {"r²SCAN+rVV10": -5.1, "CCSD(T) on a cluster": -7.7, "HSE06-D3(BJ)": -4.7, "rev-vdW-DF2": -3.9, "RPBE": -3.4, "ωB97M-V": -7.1}, "spread_in_decades": 3.8}, {"celsius": 600, "log10_per_second": {"r²SCAN+rVV10": 2.3, "CCSD(T) on a cluster": 0.7, "HSE06-D3(BJ)": 2.5, "rev-vdW-DF2": 3.0, "RPBE": 3.3, "ωB97M-V": 1.1}, "spread_in_decades": 2.3}]}]}, "notes": ["A separate search over sites and conformers found no product of this equation alone that lies more than 0.05 eV below this path's.", "HSE06-D3(BJ)'s values are less sure, since the program warned of the saddle (dispersion reference change)."], "states": {"about": "All of these are r²SCAN+rVV10's, unless a key names another method. An atom's number is its place in the cell, and a bonded neighbour is any atom within about 1.3 times the sum of the covalent radii, which at a saddle can be a mere contact. Energies count from the surface before the step, with any arriving gas far away. An imaginary wavenumber is from DFT's curvature along a direction that the optimiser's model gave, so its size is a lower limit. Stiff vibrations are the harmonic ones above 1300 cm⁻¹, of the atoms around the reacting bonds alone. Bader's charges are left out where their basins were doubtful, and on a slab with covalent bonds between like atoms, where their signs can mislead. Löwdin's are on another scale, and are too positive by the electrons that their orbitals miss, as their mean shows. A slab's gap and edges are those of the whole thin slab at its k-points, surface states and underside included, so they aren't the material's own. Those points omit Γ, so they can overstate even the slab's gap, and serve only to compare states. Where a molecule has no bound empty level, its LUMO is a state of its box. The dipole is the whole cell's, and is positive where its positive end is on top.", "in_order": [{"state": "the surface before the step", "is": "a minimum", "lengths_Å": {"Si49–Si48": 2.35}, "bonded_neighbours_Å": {"Si48": "Si49 2.35, Si56 2.35, Si36 2.36, Si33 2.37", "Si49": "F73 1.60, Si48 2.35, Si41 2.35, Si52 2.42"}, "loewdin_charges_e": {"Si48": -0.06, "Si49": 0.69, "mean of all atoms": 0.04}, "gap_eV": {"r²SCAN+rVV10": 1.42, "HSE06-D3(BJ)": 1.88}, "band_edges_from_the_vacuum_eV": {"r²SCAN+rVV10": {"highest_filled": -6.74, "lowest_empty": -5.32}, "HSE06-D3(BJ)": {"highest_filled": -7.12, "lowest_empty": -5.24}}, "dipole_e_Å": -1.01}, {"state": "the arriving gas", "is": "a molecule of HF", "lengths_Å": {"F81–H82": 0.92}, "stiff_vibrations_per_cm": [4095], "bonded_neighbours_Å": {"F81": "H82 0.92", "H82": "F81 0.92"}, "loewdin_charges_e": {"F81": -0.46, "H82": 0.53, "mean of all atoms": 0.04}, "homo_lumo_gap_eV": {"r²SCAN+rVV10": 9.73, "HSE06-D3(BJ)": 10.74}}, {"state": "the path's start", "is": "a minimum", "energy_eV": -0.42, "lengths_Å": {"Si49–F81": 3.51, "Si48–H82": 3.3, "F81–H82": 0.93, "Si49–Si48": 2.35}, "stiff_vibrations_per_cm": [3897], "bonded_neighbours_Å": {"Si48": "Si56 2.35, Si49 2.35, Si36 2.36, Si33 2.36", "Si49": "F73 1.60, Si48 2.35, Si41 2.36, Si52 2.42", "F81": "H82 0.93", "H82": "F81 0.93"}, "loewdin_charges_e": {"Si48": -0.03, "Si49": 0.69, "F81": -0.45, "H82": 0.51, "mean of all atoms": 0.04}, "gap_eV": {"r²SCAN+rVV10": 1.42, "HSE06-D3(BJ)": 1.88}, "dipole_e_Å": -0.86}, {"state": "the saddle", "is": "a saddle", "energy_eV": 1.12, "lengths_Å": {"Si49–F81": 1.9, "Si48–H82": 1.96, "F81–H82": 1.05, "Si49–Si48": 2.77}, "angles_deg": {"H82–F81–Si49": 85, "Si48–Si49–F81": 75, "F81–H82–Si48": 152, "Si49–Si48–H82": 49}, "imaginary_wavenumber_per_cm": 444, "stiff_vibrations_per_cm": [1968], "bonded_neighbours_Å": {"Si48": "Si36 2.35, Si56 2.36, Si33 2.37, Si49 2.77", "Si49": "F73 1.63, F81 1.90, Si41 2.35, Si52 2.41, Si48 2.77", "F81": "H82 1.05, Si49 1.90", "H82": "F81 1.05"}, "loewdin_charges_e": {"Si48": -0.21, "Si49": 0.9, "F81": -0.34, "H82": 0.38, "mean of all atoms": 0.04}, "gap_eV": {"r²SCAN+rVV10": 1.36, "HSE06-D3(BJ)": 1.79}, "dipole_e_Å": -0.96}, {"state": "the path's end", "is": "a minimum", "energy_eV": -0.83, "lengths_Å": {"Si49–F81": 1.59, "Si48–H82": 1.49, "F81–H82": 2.27, "Si49–Si48": 3.57}, "stiff_vibrations_per_cm": [2177], "bonded_neighbours_Å": {"Si48": "H82 1.49, Si33 2.34, Si36 2.34, Si56 2.35", "Si49": "F81 1.59, F73 1.61, Si52 2.40, Si41 2.41", "F81": "Si49 1.59", "H82": "Si48 1.49"}, "loewdin_charges_e": {"Si48": 0.12, "Si49": 1.2, "F81": -0.46, "H82": -0.08, "mean of all atoms": 0.04}, "gap_eV": {"r²SCAN+rVV10": 1.54, "HSE06-D3(BJ)": 2.0}, "dipole_e_Å": -1.04}]}, "structures": {"about": "Positions in Å of the reacting groups and the atoms that hold them, with the vacuum along +z. The minima and saddles are r²SCAN+rVV10's. The slab is periodic in its plane, so two bonded atoms may be printed a cell apart.", "the path's start": "Si33 0.00 5.44 12.47; Si36 2.72 2.72 12.25; Si41 4.13 6.74 13.73; Si48 1.42 4.03 13.72; Si49 3.23 4.92 14.93; Si52 4.94 3.21 14.92; Si56 0.51 2.22 14.90; F73 2.86 5.29 16.45; F81 -0.08 5.31 16.04; H82 -0.12 4.56 16.59", "the saddle": "Si33 0.00 5.41 12.46; Si36 2.74 2.74 12.29; Si41 4.15 6.76 13.73; Si48 1.46 4.05 13.76; Si49 3.59 5.04 15.23; Si52 4.99 3.10 14.94; Si56 0.49 2.22 14.88; F73 4.44 5.51 16.53; F81 2.08 5.26 16.36; H82 1.55 4.83 15.56", "the path's end": "Si33 -0.07 5.44 12.38; Si36 2.72 2.73 12.23; Si41 4.20 6.74 13.87; Si48 1.30 3.99 13.60; Si49 4.00 5.12 15.64; Si52 5.10 3.09 15.00; Si56 0.50 2.24 14.94; F73 5.11 5.60 16.70; F81 2.68 5.05 16.53; H82 2.20 4.93 14.31"}, "run_times": ["search for the step's paths with the learned potential PET-MAD and D3(BJ) (82 atoms): 437 s on 16 vCPUs (Intel Xeon).", "starts for a second search with the learned potential PET-MAD and D3(BJ) (82 atoms): 179 s on 8 vCPUs (AMD EPYC).", "searches for saddles and their ends with a learned potential, and not DFT (82 atoms): 113 s on one shared H100.", "single points on a second search's paths with the learned potential PET-MAD and D3(BJ) (82 atoms): 46 s on 4 vCPUs (AMD EPYC).", "r²SCAN+rVV10 relaxation, with the learned potential PET-MAD choosing the steps, 7 runs (80 to 82 atoms): 30 to 215 s each on 16 vCPUs (AMD EPYC, Intel Xeon).", "r²SCAN+rVV10 single point, with a search for lower electronic states, 10 runs (80 to 82 atoms): 48 to 163 s each on 16 vCPUs (AMD EPYC, Intel Xeon).", "r²SCAN+rVV10 relaxation of a molecule in the DFT code, with the learned potential PET-MAD choosing the steps (2 atoms): 11 s on 8 vCPUs (AMD EPYC).", "r²SCAN+rVV10 single point of a molecule in the DFT code, with a search for lower electronic states (2 atoms): 17 s on 8 vCPUs (AMD EPYC).", "r²SCAN+rVV10 search for saddles and their ends in the DFT code, with the learned potential PET-MAD choosing the steps (82 atoms): 522 s on 16 vCPUs (AMD EPYC).", "search for the lowest product with the learned potential PET-MAD and D3(BJ) (82 atoms): 215 s on 16 vCPUs (AMD EPYC).", "first guesses at the step's saddles with the learned potential PET-MAD and D3(BJ) (82 atoms): 257 s on 16 vCPUs (AMD EPYC).", "relaxations with a learned potential, and not DFT (82 atoms): 38 s on one shared H100.", "checks of the proposed structures with the learned potential PET-MAD and D3(BJ) (82 atoms): 14 s on 8 vCPUs (AMD EPYC).", "rev-vdW-DF2 single point of a molecule in the DFT code, with a search for lower electronic states (2 atoms): 9 s on 8 vCPUs (AMD EPYC).", "RPBE single point of a molecule in the DFT code, with a search for lower electronic states (2 atoms): 6 s on 8 vCPUs (AMD EPYC).", "HSE06-D3(BJ) single point of a molecule in the DFT code, with a search for lower electronic states (2 atoms): 12 s on 8 vCPUs (AMD EPYC).", "ωB97M-V single point of a molecule in the DFT code, with a search for lower electronic states (2 atoms): 30 s on 8 vCPUs (AMD EPYC).", "rev-vdW-DF2 single point, with a search for lower electronic states (80 atoms): 40 s on 16 vCPUs (AMD EPYC).", "RPBE single point, with a search for lower electronic states (80 atoms): 32 s on 16 vCPUs (AMD EPYC).", "HSE06-D3(BJ) single point, with a search for lower electronic states (80 atoms): 18 s on one H200.", "ωB97M-V single point, with a search for lower electronic states (80 atoms): 35 s on one H200.", "rev-vdW-DF2 single points on 3 structures in the DFT code, with a search for lower electronic states (82 atoms): 213 s on 16 vCPUs (AMD EPYC).", "RPBE single points on 3 structures in the DFT code, with a search for lower electronic states (82 atoms): 144 s on 16 vCPUs (AMD EPYC).", "HSE06-D3(BJ) single points on 3 structures in the DFT code, with a search for lower electronic states (82 atoms): 44 s on one H200.", "ωB97M-V single points on 3 structures in the DFT code, with a search for lower electronic states (82 atoms): 97 s on one H200.", "r²SCAN+rVV10 force constants by finite differences in the DFT code, 4 runs (80 to 82 atoms): 472 to 1,031 s each on 16 vCPUs (AMD EPYC, Intel Xeon).", "r²SCAN+rVV10 force constants by finite differences in the DFT code (2 atoms): 25 s on 8 vCPUs (AMD EPYC).", "single points of a molecule or a capped cluster in HSE06-D3(BJ), ωB97M-V, r²SCAN+rVV10, in a triple-zeta basis, in the DFT code, 5 runs (2 to 27 atoms): 3 to 55 s each on 8 vCPUs (AMD EPYC, Intel Xeon).", "CCSD(T) of a molecule or a capped cluster in a triple-zeta basis, with MP2 in a quadruple-zeta one, in the DFT code, 4 runs (25 to 27 atoms): 127 to 486 s each on 32 vCPUs (AMD EPYC, Intel Xeon).", "CCSD(T) of a molecule or a capped cluster in a triple-zeta basis, with MP2 in a quadruple-zeta one, in the DFT code (2 atoms): 4 s on 8 vCPUs (AMD EPYC)."]}